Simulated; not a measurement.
{"formula": "Rb2TbScTe4", "space_group": "P2/m", "property": "point defect", "of": {"defect": "Sc on Tb's site"}, "method": {"name": "DD-RSH-CAM supercell at one k-point, with the atoms held where r²SCAN+rVV10 left them after a search in PBEsol, and corrected for its size", "program": "VASP 6.6.1, with our DFT code for the band gap and the permittivities, and pydefect 0.10.1 for the correction"}, "notes": ["Charges from +2 to −2 were calculated, in a supercell of 48 atoms whose images lie 9.8 Å apart. There, at one mean-value k-point, away from Γ, VASP relaxed 15 defect structures with PBEsol, and then, with r²SCAN+rVV10, the best at each charge that the defect held. A relaxation stops, often at its first step in the second functional, once it is predicted to gain under 4 meV more in the first or 8 meV in the second, and that gain is counted. One that runs out of steps may have up to 50 meV left. The size correction (after Kumagai and Oba) uses a static permittivity of 7.8 to 15.7 by axis.", "Where Sc has a partly filled d or f shell, its levels are less sure, since its structures and spins come from semilocal functionals, and a hybrid too can misplace such a shell.", "An electron that might trap itself beside it wasn't sought. Only the nearest neighbours are listed, so longer bonds may be left out.", "The remaining notes are on the crystal's structure and ground state.", "Tb is calculated as trivalent, with its 4f electrons held in the core, so their moment and levels are left out. Its PAW file is pslibrary's, regenerated with an added f projector that was set by agreement with VASP.", "The gap in r²SCAN+rVV10 is typically 20 to 30% too narrow, by our tests."], "structure": {"cell": {"a": 7.626, "b": 4.399, "c": 8.792, "beta": 106.77}, "sites": [["Rb", "1a", 0, 0, 0], ["Rb", "1e", 0.5, 0.5, 0], ["Tb", "1f", 0, 0.5, 0.5], ["Sc", "1g", 0.5, 0, 0.5], ["Te", "2m", 0.2438, 0, 0.6996], ["Te", "2n", 0.2789, 0.5, 0.3059]], "relaxed_in": "r²SCAN+rVV10", "starting_structure": "a calculated one from the Alexandria database"}, "values": {"host_band_gap_eV": 2.11, "stable_charges": [0], "transition_levels": []}, "ground_state": {"method": "r²SCAN+rVV10", "program": "our DFT code", "energy_above_hull_meV_per_atom": 8, "magnetic_order_without_4f_moments": "none"}, "notes_on_the_results": {"notes": ["VASP then ran DD-RSH-CAM on one of the defect's structures and on the perfect cell, with the atoms held. Those are the states that were stable in r²SCAN or might become so, with any other spin that lay lowest in PBEsol but that neither of the two could hold, and the hybrid hasn't tested any other charge. The valence-band top is the perfect cell's highest level, moved by r²SCAN's step from its k-point to the true top, and the gap of 2.1 eV is DD-RSH-CAM's by our DFT code. Spin–orbit coupling is left out, and may narrow that gap by up to a few tenths of an eV. The 4f electrons of Tb are held in the core, so any band edge, level or trapping that they would bring is left out. DD-RSH-CAM's share of exact exchange falls from 100% at short range to 16% at long range, which is the inverse of the crystal's electronic permittivity, and is half way between at 0.4 Å.", "The defect is neutral at every Fermi level, with no level found in the gap. No positive state was found to be stable in the gap. No negative state was found to be stable in the gap.", "Counting from the valence-band top, the study from r²SCAN+rVV10's energies, in HSE06's gap of 1.7 eV, has no level in the gap.", "At a charge of 0, it has 6 Te at 2.97 Å, where Tb had 6 Te at 3.08 Å."], "on_the_method": {"known_error": "This sort of defect wasn't checked systematically, but donors' levels deeper than 0.1 eV were 0.4 eV from measured ones on average, and anion vacancies' 0.2 eV."}}, "run_times": {"this_property": ["Our DFT code, r²SCAN DFPT permittivity and Born charges with their ground state (8 atoms, 80 k-points, 384-point k-mesh for the field's response in a reduced basis, 672-point k-mesh for the sum of the electric susceptibility): 7.1 min on 16 vCPUs (Intel Xeon).", "Our DFT code, RPA@r²SCAN dielectric matrix at one q-point with its ground state (8 atoms, 2 k-points, 1,178 empty bands, 150 eV screening cutoff): 37 s on 16 vCPUs (Intel Xeon).", "Our DFT code, DD-RSH-CAM single point (8 atoms, 48 k-points): 1.9 min on 16 vCPUs (Intel Xeon).", "Our DFT code, DD-RSH-CAM's screened stand-in single point with band energies (8 atoms, 48 k-points, bands at 1 k-point): 2.4 min on 16 vCPUs (Intel Xeon).", "Our DFT code, r²SCAN single point, 2 runs (8 atoms): 7 s (36 k-points) and 17 s (140 k-points) on 4 vCPUs (Intel Xeon).", "Our DFT code, r²SCAN single point with band energies (8 atoms, 36 k-points, bands at 96 k-points): 14 s on 16 vCPUs (Intel Xeon).", "Our DFT code, r²SCAN single point with band energies, 2 runs (8 atoms): 12 s (36 k-points, bands at 21 k-points) and 13 s (72 k-points, bands at 4 k-points) on 4 vCPUs (Intel Xeon).", "Our DFT code, HSE06 single point with band energies (8 atoms, 48 k-points, bands at 1 k-point): 1.9 min on 16 vCPUs (Intel Xeon).", "Our DFT code, r²SCAN DFPT Γ-point phonons, permittivity and Born charges with their ground state (8 atoms, 80 k-points, 384-point k-mesh for the field's response in a reduced basis, 672-point k-mesh for the sum of the electric susceptibility): 9.0 min on 16 vCPUs (Intel Xeon).", "pydefect, finite-size charge corrections, 14 runs: 2 to 4 s each on 4 vCPUs (AMD EPYC), summing to 34 s.", "Its runs, timed or not, include those on the perfect crystal, and the semilocal search for the defect's structures."]}}